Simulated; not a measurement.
{"formula": "Fe2Si", "space_group": "Pnma", "property": "electric field gradients and quadrupole couplings", "method": {"name": "r²SCAN", "program": "dft", "known_error": "In our tests on 74 crystals, none a known magnet or with a U, 83 quadrupole couplings lay typically 10% from the measured ones, but small ones can be far off, and in four salts with nearly degenerate d orbitals Fe's Mössbauer splittings were mostly 1.6 to 3 times too large."}, "notes": ["The gradients are for atoms at rest. Vzz is the tensor's principal value of largest size. A site's number counts its element's sites in the structure's order.", "The gradients are those of the magnetic state, whose order, uneven filling of the orbitals or slight distortion can give a site a gradient or an asymmetry that the structure's symmetry forbids. Where it makes a site's atoms differ, the largest is given.", "The remaining notes are on the crystal's structure and ground state.", "r²SCAN puts the magnetic metals Cr, Fe and Co too low in energy beside many of their compounds, so one that has been made can seem unstable, most of all where that element is among its competing phases.", "r²SCAN can give a metal moments that are too large, or that the real one lacks, and can choose the wrong order."], "caution": "Some of these results are doubtful; see the notes after them.", "values": {"sites": {"Fe1": {"Vzz_1e21_V_per_m2": -4.67, "asymmetry": 0.05, "Vzz_axis": "towards a neighbouring Fe"}, "Fe2": {"Vzz_1e21_V_per_m2": 2.82, "asymmetry": 0.16, "Vzz_axis": "at 65° to its shortest bond (to Si)"}, "Si": {"Vzz_1e21_V_per_m2": -2.02, "asymmetry": 0.3}}}, "structure": {"cell": {"a": 4.88, "b": 4.018, "c": 6.983}, "sites": [["Fe", "4c", 0.0201, 0.25, 0.2587], ["Fe", "4c", 0.1874, 0.25, 0.5932], ["Si", "4c", 0.1918, 0.25, 0.9291]], "relaxed_in": "r²SCAN", "starting_structure": "a calculated one from the Alexandria database"}, "ground_state": {"method": "r²SCAN", "program": "dft", "energy_above_hull_meV_per_atom": 52, "magnetic_order": "ferromagnetic"}, "notes_on_the_results": {"notes": ["By Löwdin's projections, Fe1's d orbitals hold 6.79 electrons, and dxy + dx²−y² − (dxz + dyz)/2 − dz² is −0.12, with z along the axis of Vzz; Fe2's d orbitals hold 6.96 electrons, and dxy + dx²−y² − (dxz + dyz)/2 − dz² is +0.07, with z along the axis of Vzz. These counts move charge from anions to cations, so they compare only between sites with like neighbours, and to about 0.03 electron. A positive imbalance makes Vzz more positive, but uneven p orbitals, which aren't counted, often outweigh it.", "At Si, a coarser mesh of k-points may change the gradient by up to a quarter, or by 0.04 × 10²¹ V/m² where it is small.", "The remaining notes are on the crystal's structure and ground state.", "Another structure of this formula, one from the Materials Project in space group P-3m1, lies 23 meV per atom below the crystal."]}, "run_times": {"this_property": ["r²SCAN single point with electric field gradients, 2 runs (12 atoms, spin-polarised): 31 s (630 k-points) and 65 s (1,344 k-points) on 16 vCPUs (AMD EPYC).", "r²SCAN single point (12 atoms, 630 k-points, spin-polarised): 32 s on 16 vCPUs (AMD EPYC).", "Together these used 34 vCPU-minutes."]}}